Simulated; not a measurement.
{"material": "amorphous Sc₀.₆La₀.₄O₁.₅ on 4H-SiC", "family": "amorphous insulators on GaN and silicon carbide", "design": {"channel": "4H-SiC", "host": "Sc", "guest": "La", "share": 0.4, "nitrogen": 0}, "what": "one periodic stack of amorphous Sc₀.₆La₀.₄O₁.₅ and 4H-SiC(0001), with two interfaces", "formula": "La15Sc23C120H24O69Si120", "method": "Quenched from the melt with the learned potential PET-MAD, and partly relaxed in r²SCAN with the channel's inner planes held. The barriers use this stack's line-up, HSE06 edges for the channel, and dielectric-dependent PBE0 edges for the vibrating glass. The channel is two mirrored halves, whose backs are capped with hydrogen and face each other across a gap.", "check_against_measurements": {"summary": "Barriers for holes were compared with 18 photoemission values from three groups, mostly of simple oxides on GaN. A change of insulator within one group's values was 0.63 eV off, against 1.03 eV for predicting no change, but among the metal oxides alone it was hardly better than predicting no change. Barriers for electrons failed the same check (1.6 eV off, no better than no change), and oxynitrides, the interface's own dipole and the other properties are unchecked.", "properties": {"barrier for holes": {"bar": "missed, with an error in a change of 0.63 eV, where 0.5 was allowed and predicting no change gives 1.03", "least_change_taken_as_resolved": "0.65 eV"}}, "failed": {"barrier for electrons": "an error in a change of 1.63 eV, against a bar of 0.50 and 1.60 for predicting no change"}}, "known_limit": "Against 12 measured cases on GaN and SiC, ten of this method's conduction edges were within about 0.8 eV, as often high as low. MgO's was about 3 eV too low, and that of an oxide of Al and Ti 1.5 eV too high. So a change in the barrier for electrons between insulators was no better than predicting none.", "caveats": ["By our own rule, a cell is partly crystallised if its cations' strongest Bragg peak is over half a perfect crystal's. Glassy ones have 0.15 to 0.4 of it, and some lie between.", "The hybrid's gaps of these glasses can miss those of real films by about 2 eV either way. Silica's is 9.9 eV against a measured 8.9 (Afanas'ev and Stesmans, 2000), and MgO's barriers on GaN are 2.3 eV for holes and 0.1 for electrons, against a measured 1.2 and 2.8 (Supardan and colleagues, 2019)."], "quench_ps": 13.8, "partly_crystallised": false, "strongest_bragg_peak_of_the_cations": 0.273, "barriers_ev": {"electrons": 0.944, "holes": 1.542}, "r2scan_gap_at_one_k_point_ev": 0.75, "largest_force_left_ev_angstrom": 0.136, "structure_from_learned_potential": {"lattice_angstrom": [[9.228, 5.328, 0.0], [-9.228, 5.328, 0.0], [0.0, 0.0, 45.645]], "sites_fractional": [["Si", 0.9996, 0.5023, 0.6], ["Si", 0.1691, 0.8313, 0.6015], ["Si", 0.0001, 0.0067, 0.6006], ["Si", 0.1689, 0.3379, 0.6001], ["Si", 0.3369, 0.6695, 0.6013], ["Si", 0.3317, 0.1684, 0.6008], ["Si", 0.501, 0.5041, 0.6012], ["Si", 0.6665, 0.8376, 0.6012], ["Si", 0.501, 0.0044, 0.601], ["Si", 0.6644, 0.3341, 0.6002], ["Si", 0.8363, 0.6758, 0.601], ["Si", 0.8324, 0.1688, 0.6005], ["C", 0.1684, 0.6665, 0.5869], ["C", 0.3332, 0.0018, 0.5875], ["C", 0.1676, 0.1704, 0.5866], ["C", 0.3355, 0.5032, 0.5867], ["C", 0.5008, 0.8374, 0.5872], ["C", 0.4988, 0.3355, 0.5872], ["C", 0.6674, 0.6709, 0.5876], ["C", 0.8323, 0.0021, 0.5867], ["C", 0.6671, 0.1697, 0.5866], ["C", 0.8321, 0.5038, 0.5874], ["C", 0.004, 0.839, 0.5876], ["C", 1.0, 0.3352, 0.587], ["Si", 0.1671, 0.6666, 0.5454], ["Si", 0.3331, 0.0001, 0.5456], ["Si", 0.1669, 0.1672, 0.5452], ["Si", 0.3337, 0.5006, 0.5453], ["Si", 0.5001, 0.834, 0.5455], ["Si", 0.4995, 0.3337, 0.5454], ["Si", 0.6667, 0.6675, 0.5456], ["Si", 0.8328, 0.0, 0.5453], ["Si", 0.6666, 0.167, 0.5452], ["Si", 0.833, 0.5007, 0.5455], ["Si", 0.0008, 0.8344, 0.5457], ["Si", 0.9999, 0.3336, 0.5453], ["C", 0.1667, 0.5, 0.5315], ["C", 0.3333, 0.8333, 0.5315], ["C", 0.1667, 1.0, 0.5315], ["C", 0.3333, 0.3333, 0.5315], ["C", 0.5, 0.6667, 0.5315], ["C", 0.5, 0.1667, 0.5315], ["C", 0.6667, 0.5, 0.5315], ["C", 0.8333, 0.8333, 0.5315], ["C", 0.6667, 1.0, 0.5315], ["C", 0.8333, 0.3333, 0.5315], ["C", 0.0, 0.6667, 0.5315], ["C", 0.0, 0.1667, 0.5315], ["Si", 0.1667, 0.5, 0.4901], ["Si", 0.3333, 0.8333, 0.4901], ["Si", 0.1667, 1.0, 0.4901], ["Si", 0.3333, 0.3333, 0.4901], ["Si", 0.5, 0.6667, 0.4901], ["Si", 0.5, 0.1667, 0.4901], ["Si", 0.6667, 0.5, 0.4901], ["Si", 0.8333, 0.8333, 0.4901], ["Si", 0.6667, 1.0, 0.4901], ["Si", 0.8333, 0.3333, 0.4901], ["Si", 0.0, 0.6667, 0.4901], ["Si", 0.0, 0.1667, 0.4901], ["C", 0.1667, 0.6667, 0.4762], ["C", 0.3333, 0.0, 0.4762], ["C", 0.1667, 0.1667, 0.4762], ["C", 0.3333, 0.5, 0.4762], ["C", 0.5, 0.8333, 0.4762], ["C", 0.5, 0.3333, 0.4762], ["C", 0.6667, 0.6667, 0.4762], ["C", 0.8333, 0.0, 0.4762], ["C", 0.6667, 0.1667, 0.4762], ["C", 0.8333, 0.5, 0.4762], ["C", 0.0, 0.8333, 0.4762], ["C", 0.0, 0.3333, 0.4762], ["Si", 0.1667, 0.6667, 0.4349], ["Si", 0.3333, 0.0, 0.4349], ["Si", 0.1667, 0.1667, 0.4349], ["Si", 0.3333, 0.5, 0.4349], ["Si", 0.5, 0.8333, 0.4349], ["Si", 0.5, 0.3333, 0.4349], ["Si", 0.6667, 0.6667, 0.4349], ["Si", 0.8333, 0.0, 0.4349], ["Si", 0.6667, 0.1667, 0.4349], ["Si", 0.8333, 0.5, 0.4349], ["Si", 0.0, 0.8333, 0.4349], ["Si", 0.0, 0.3333, 0.4349], ["C", 1.0, 0.5, 0.4212], ["C", 0.1667, 0.8333, 0.4212], ["C", 0.0, 0.0, 0.4212], ["C", 0.1667, 0.3333, 0.4212], ["C", 0.3333, 0.6667, 0.4212], ["C", 0.3333, 0.1667, 0.4212], ["C", 0.5, 0.5, 0.4212], ["C", 0.6667, 0.8333, 0.4212], ["C", 0.5, 1.0, 0.4212], ["C", 0.6667, 0.3333, 0.4212], ["C", 0.8333, 0.6667, 0.4212], ["C", 0.8333, 0.1667, 0.4212], ["Si", 1.0, 0.5, 0.3797], ["Si", 0.1667, 0.8333, 0.3797], ["Si", 0.0, 0.0, 0.3797], ["Si", 0.1667, 0.3333, 0.3797], ["Si", 0.3333, 0.6667, 0.3797], ["Si", 0.3333, 0.1667, 0.3797], ["Si", 0.5, 0.5, 0.3797], ["Si", 0.6667, 0.8333, 0.3797], ["Si", 0.5, 1.0, 0.3797], ["Si", 0.6667, 0.3333, 0.3797], ["Si", 0.8333, 0.6667, 0.3797], ["Si", 0.8333, 0.1667, 0.3797], ["C", 0.1667, 0.6667, 0.3659], ["C", 0.3333, 0.0, 0.3659], ["C", 0.1667, 0.1667, 0.3659], ["C", 0.3333, 0.5, 0.3659], ["C", 0.5, 0.8333, 0.3659], ["C", 0.5, 0.3333, 0.3659], ["C", 0.6667, 0.6667, 0.3659], ["C", 0.8333, 0.0, 0.3659], ["C", 0.6667, 0.1667, 0.3659], ["C", 0.8333, 0.5, 0.3659], ["C", 0.0, 0.8333, 0.3659], ["C", 0.0, 0.3333, 0.3659], ["H", 0.1667, 0.6667, 0.3425], ["H", 0.3333, 0.0, 0.3425], ["H", 0.1667, 0.1667, 0.3425], ["H", 0.3333, 0.5, 0.3425], ["H", 0.5, 0.8333, 0.3425], ["H", 0.5, 0.3333, 0.3425], ["H", 0.6667, 0.6667, 0.3425], ["H", 0.8333, 0.0, 0.3425], ["H", 0.6667, 0.1667, 0.3425], ["H", 0.8333, 0.5, 0.3425], ["H", 0.0, 0.8333, 0.3425], ["H", 0.0, 0.3333, 0.3425], ["Si", 0.0072, 0.5001, 0.9994], ["Si", 0.1641, 0.8321, 0.0006], ["Si", 0.9984, 0.0007, 0.9999], ["Si", 0.1681, 0.3331, 0.9992], ["Si", 0.3358, 0.6715, 0.0001], ["Si", 0.333, 0.1654, 0.0015], ["Si", 0.4991, 0.499, 0.0004], ["Si", 0.6662, 0.8315, 0.0008], ["Si", 0.5026, 0.9999, 0.9998], ["Si", 0.6663, 0.3319, 0.9984], ["Si", 0.8313, 0.6681, 0.9986], ["Si", 0.8338, 0.1642, 0.9993], ["C", 0.1681, 0.668, 0.0144], ["C", 0.3338, 0.9984, 0.0139], ["C", 0.1661, 0.1666, 0.0139], ["C", 0.3328, 0.501, 0.0134], ["C", 0.5014, 0.8343, 0.0146], ["C", 0.5012, 0.3333, 0.014], ["C", 0.666, 0.6647, 0.0142], ["C", 0.833, 0.9988, 0.0144], ["C", 0.6681, 0.1675, 0.0133], ["C", 0.8358, 0.5009, 0.0119], ["C", 0.9979, 0.8334, 0.0136], ["C", 0.001, 0.3314, 0.0136], ["Si", 0.1668, 0.6668, 0.0552], ["Si", 0.3336, 1.0, 0.0552], ["Si", 0.1667, 0.1668, 0.0552], ["Si", 0.333, 0.5003, 0.0549], ["Si", 0.5002, 0.8335, 0.0553], ["Si", 0.5001, 0.333, 0.0552], ["Si", 0.6667, 0.6662, 0.0552], ["Si", 0.8333, 0.9999, 0.0552], ["Si", 0.6672, 0.167, 0.0547], ["Si", 0.8337, 0.5002, 0.0541], ["Si", 0.9991, 0.833, 0.0549], ["Si", 0.0001, 0.3329, 0.0548], ["C", 0.1667, 0.5, 0.0688], ["C", 0.3333, 0.8333, 0.0688], ["C", 0.1667, 1.0, 0.0688], ["C", 0.3333, 0.3333, 0.0688], ["C", 0.5, 0.6667, 0.0688], ["C", 0.5, 0.1667, 0.0688], ["C", 0.6667, 0.5, 0.0688], ["C", 0.8333, 0.8333, 0.0688], ["C", 0.6667, 1.0, 0.0688], ["C", 0.8333, 0.3333, 0.0688], ["C", 0.0, 0.6667, 0.0688], ["C", 0.0, 0.1667, 0.0688], ["Si", 0.1667, 0.5, 0.1103], ["Si", 0.3333, 0.8333, 0.1103], ["Si", 0.1667, 1.0, 0.1103], ["Si", 0.3333, 0.3333, 0.1103], ["Si", 0.5, 0.6667, 0.1103], ["Si", 0.5, 0.1667, 0.1103], ["Si", 0.6667, 0.5, 0.1103], ["Si", 0.8333, 0.8333, 0.1103], ["Si", 0.6667, 1.0, 0.1103], ["Si", 0.8333, 0.3333, 0.1103], ["Si", 0.0, 0.6667, 0.1103], ["Si", 0.0, 0.1667, 0.1103], ["C", 0.1667, 0.6667, 0.1241], ["C", 0.3333, 0.0, 0.1241], ["C", 0.1667, 0.1667, 0.1241], ["C", 0.3333, 0.5, 0.1241], ["C", 0.5, 0.8333, 0.1241], ["C", 0.5, 0.3333, 0.1241], ["C", 0.6667, 0.6667, 0.1241], ["C", 0.8333, 0.0, 0.1241], ["C", 0.6667, 0.1667, 0.1241], ["C", 0.8333, 0.5, 0.1241], ["C", 0.0, 0.8333, 0.1241], ["C", 0.0, 0.3333, 0.1241], ["Si", 0.1667, 0.6667, 0.1655], ["Si", 0.3333, 0.0, 0.1655], ["Si", 0.1667, 0.1667, 0.1655], ["Si", 0.3333, 0.5, 0.1655], ["Si", 0.5, 0.8333, 0.1655], ["Si", 0.5, 0.3333, 0.1655], ["Si", 0.6667, 0.6667, 0.1655], ["Si", 0.8333, 0.0, 0.1655], ["Si", 0.6667, 0.1667, 0.1655], ["Si", 0.8333, 0.5, 0.1655], ["Si", 0.0, 0.8333, 0.1655], ["Si", 0.0, 0.3333, 0.1655], ["C", 1.0, 0.5, 0.1792], ["C", 0.1667, 0.8333, 0.1792], ["C", 0.0, 0.0, 0.1792], ["C", 0.1667, 0.3333, 0.1792], ["C", 0.3333, 0.6667, 0.1792], ["C", 0.3333, 0.1667, 0.1792], ["C", 0.5, 0.5, 0.1792], ["C", 0.6667, 0.8333, 0.1792], ["C", 0.5, 1.0, 0.1792], ["C", 0.6667, 0.3333, 0.1792], ["C", 0.8333, 0.6667, 0.1792], ["C", 0.8333, 0.1667, 0.1792], ["Si", 1.0, 0.5, 0.2206], ["Si", 0.1667, 0.8333, 0.2206], ["Si", 0.0, 0.0, 0.2206], ["Si", 0.1667, 0.3333, 0.2206], ["Si", 0.3333, 0.6667, 0.2206], ["Si", 0.3333, 0.1667, 0.2206], ["Si", 0.5, 0.5, 0.2206], ["Si", 0.6667, 0.8333, 0.2206], ["Si", 0.5, 1.0, 0.2206], ["Si", 0.6667, 0.3333, 0.2206], ["Si", 0.8333, 0.6667, 0.2206], ["Si", 0.8333, 0.1667, 0.2206], ["C", 0.1667, 0.6667, 0.2345], ["C", 0.3333, 0.0, 0.2345], ["C", 0.1667, 0.1667, 0.2345], ["C", 0.3333, 0.5, 0.2345], ["C", 0.5, 0.8333, 0.2345], ["C", 0.5, 0.3333, 0.2345], ["C", 0.6667, 0.6667, 0.2345], ["C", 0.8333, 0.0, 0.2345], ["C", 0.6667, 0.1667, 0.2345], ["C", 0.8333, 0.5, 0.2345], ["C", 0.0, 0.8333, 0.2345], ["C", 0.0, 0.3333, 0.2345], ["H", 0.1667, 0.6667, 0.2579], ["H", 0.3333, 0.0, 0.2579], ["H", 0.1667, 0.1667, 0.2579], ["H", 0.3333, 0.5, 0.2579], ["H", 0.5, 0.8333, 0.2579], ["H", 0.5, 0.3333, 0.2579], ["H", 0.6667, 0.6667, 0.2579], ["H", 0.8333, 0.0, 0.2579], ["H", 0.6667, 0.1667, 0.2579], ["H", 0.8333, 0.5, 0.2579], ["H", 0.0, 0.8333, 0.2579], ["H", 0.0, 0.3333, 0.2579], ["O", 0.8273, 0.104, 0.9083], ["La", 0.4458, 0.2866, 0.9335], ["O", 0.8483, 0.9381, 0.7784], ["La", 0.6418, 0.3894, 0.8584], ["O", 0.4484, 0.425, 0.7458], ["O", 0.4975, 0.4936, 0.9649], ["O", 0.0193, 0.3621, 0.6873], ["La", 0.6263, 0.2296, 0.7827], ["O", 0.4985, 0.8351, 0.6935], ["O", 0.8398, 0.0548, 0.6911], ["Sc", 0.0025, 0.1949, 0.6639], ["O", 0.2292, 0.1995, 0.7845], ["O", 0.7208, 0.0803, 0.811], ["O", 0.3347, 0.6832, 0.9645], ["O", 0.6489, 0.7959, 0.9098], ["O", 0.6819, 0.3443, 0.7389], ["O", 0.0722, 0.3549, 0.908], ["Sc", 0.2331, 0.0483, 0.8807], ["O", 0.4977, 0.5086, 0.6374], ["Sc", 0.4826, 0.9906, 0.7185], ["La", 0.1098, 0.9411, 0.6683], ["La", 0.0507, 0.6672, 0.8615], ["O", 0.0006, 0.0241, 0.6362], ["O", 0.8299, 0.607, 0.8399], ["O", 0.3321, 0.172, 0.6374], ["Sc", 0.374, 0.6638, 0.8143], ["O", 0.8773, 0.4413, 0.8828], ["Sc", 0.9916, 0.6949, 0.733], ["Sc", 0.518, 0.6765, 0.6656], ["O", 0.1017, 0.09, 0.9068], ["La", 0.1697, 0.5944, 0.6737], ["La", 0.8684, 0.5109, 0.9305], ["O", 0.8288, 0.1618, 0.6365], ["O", 0.0384, 0.8917, 0.7195], ["O", 0.1655, 0.9149, 0.8469], ["Sc", 0.0022, 0.1738, 0.9337], ["La", 0.3942, 0.6107, 0.7357], ["O", 0.659, 0.3327, 0.6368], ["O", 0.5903, 0.4167, 0.8032], ["O", 0.3891, 0.2545, 0.8807], ["O", 0.4346, 0.8635, 0.7953], ["O", 0.6594, 0.8405, 0.6377], ["Sc", 0.6362, 0.4867, 0.7201], ["O", 0.6583, 0.0227, 0.7455], ["O", 0.9276, 0.3438, 0.7738], ["O", 0.6568, 0.3305, 0.9629], ["Sc", 0.8241, 0.5113, 0.6552], ["O", 0.9903, 0.5038, 0.6361], ["O", 0.2829, 0.0053, 0.9201], ["Sc", 0.3296, 0.8549, 0.9363], ["Sc", 0.3335, 0.3482, 0.6642], ["O", 0.375, 0.4822, 0.8315], ["La", 0.8429, 0.2797, 0.7205], ["O", 0.5036, 0.9925, 0.9644], ["O", 0.5552, 0.6919, 0.7841], ["O", 0.4854, 0.3306, 0.6898], ["Sc", 0.6387, 0.6497, 0.9358], ["Sc", 0.3948, 0.4041, 0.7912], ["Sc", 0.6662, 0.0068, 0.6635], ["O", 0.6433, 0.4815, 0.9126], ["La", 0.2545, 0.9323, 0.7982], ["O", 0.174, 0.818, 0.6371], ["Sc", 0.0651, 0.9067, 0.9342], ["O", 0.8796, 0.5518, 0.6967], ["O", 0.6304, 0.1412, 0.6908], ["O", 0.0021, 0.0101, 0.9641], ["O", 0.1594, 0.8329, 0.9651], ["Sc", 0.8767, 0.2516, 0.8776], ["Sc", 0.4567, 0.7371, 0.8915], ["O", 0.339, 0.0247, 0.6939], ["O", 0.6714, 0.1858, 0.8651], ["O", 0.0143, 0.2504, 0.8464], ["O", 0.1551, 0.6285, 0.733], ["La", 0.2933, 0.1736, 0.7303], ["O", 0.8248, 0.6765, 0.9626], ["O", 0.4042, 0.0613, 0.7545], ["O", 0.2593, 0.5026, 0.7783], ["O", 0.3367, 0.5163, 0.6875], ["O", 0.9907, 0.744, 0.9076], ["O", 0.8339, 0.1499, 0.964], ["O", 0.0266, 0.7063, 0.7771], ["Sc", 0.2167, 0.515, 0.9349], ["O", 0.4607, 0.11, 0.8224], ["O", 0.2411, 0.679, 0.9079], ["O", 0.7905, 0.656, 0.745], ["La", 0.9895, 0.1845, 0.7986], ["O", 0.6627, 0.8237, 0.9654], ["Sc", 0.0934, 0.5504, 0.7777], ["Sc", 0.4928, 0.1721, 0.6647], ["La", 0.2406, 0.3617, 0.8712], ["O", 0.4967, 0.9251, 0.9091], ["O", 0.0296, 0.5011, 0.9642], ["La", 0.7801, 0.6731, 0.7956], ["O", 0.1717, 0.3397, 0.6362], ["O", 0.1697, 0.3301, 0.9632], ["O", 0.384, 0.5249, 0.91], ["O", 0.348, 0.6691, 0.637], ["O", 0.1702, 0.6325, 0.819], ["O", 0.5125, 0.0211, 0.6369], ["O", 0.8434, 0.6847, 0.6371], ["La", 0.8075, 0.8779, 0.7253], ["Sc", 0.5581, 0.0128, 0.8404], ["O", 0.4698, 0.7941, 0.8504], ["Sc", 0.6664, 0.9732, 0.9344], ["Sc", 0.6405, 0.9145, 0.7825], ["O", 0.1667, 0.1819, 0.687], ["O", 0.6248, 0.6658, 0.7023]]}, "structure_after_r2scan": {"lattice_angstrom": [[9.228, 5.328, 0.0], [-9.228, 5.328, 0.0], [0.0, 0.0, 45.645]], "sites_fractional": [["Si", 0.9987, 0.5, 0.5995], ["Si", 0.1685, 0.8298, 0.6008], ["Si", 0.9993, 0.0027, 0.6004], ["Si", 0.1676, 0.3348, 0.6001], ["Si", 0.3351, 0.6666, 0.6011], ["Si", 0.3314, 0.166, 0.6007], ["Si", 0.4989, 0.5006, 0.601], ["Si", 0.6646, 0.8337, 0.601], ["Si", 0.5002, 0.0017, 0.6006], ["Si", 0.664, 0.332, 0.6005], ["Si", 0.8345, 0.6723, 0.6002], ["Si", 0.8313, 0.1652, 0.6002], ["C", 0.1675, 0.6646, 0.5866], ["C", 0.333, 0.0001, 0.5872], ["C", 0.1668, 0.1677, 0.5865], ["C", 0.3339, 0.5005, 0.5866], ["C", 0.4995, 0.8347, 0.587], ["C", 0.4986, 0.3334, 0.5872], ["C", 0.6655, 0.6677, 0.5873], ["C", 0.8314, 0.9988, 0.5866], ["C", 0.6666, 0.1678, 0.5866], ["C", 0.8312, 0.5012, 0.587], ["C", 0.0026, 0.8361, 0.5871], ["C", 0.999, 0.3327, 0.587], ["Si", 0.1671, 0.6662, 0.5454], ["Si", 0.3332, 0.9999, 0.5456], ["Si", 0.1669, 0.1668, 0.5453], ["Si", 0.3334, 0.5, 0.5454], ["Si", 0.4998, 0.8336, 0.5456], ["Si", 0.4995, 0.3333, 0.5456], ["Si", 0.6662, 0.6669, 0.5456], ["Si", 0.8326, 0.9994, 0.5454], ["Si", 0.6666, 0.1668, 0.5453], ["Si", 0.8325, 0.5, 0.5454], ["Si", 0.0007, 0.834, 0.5456], ["Si", 0.9999, 0.333, 0.5454], ["C", 0.1667, 0.5, 0.5315], ["C", 0.3333, 0.8333, 0.5315], ["C", 0.1667, 1.0, 0.5315], ["C", 0.3333, 0.3333, 0.5315], ["C", 0.5, 0.6667, 0.5315], ["C", 0.5, 0.1667, 0.5315], ["C", 0.6667, 0.5, 0.5315], ["C", 0.8333, 0.8333, 0.5315], ["C", 0.6667, 1.0, 0.5315], ["C", 0.8333, 0.3333, 0.5315], ["C", 0.0, 0.6667, 0.5315], ["C", 0.0, 0.1667, 0.5315], ["Si", 0.1667, 0.5, 0.4901], ["Si", 0.3333, 0.8333, 0.4901], ["Si", 0.1667, 1.0, 0.4901], ["Si", 0.3333, 0.3333, 0.4901], ["Si", 0.5, 0.6667, 0.4901], ["Si", 0.5, 0.1667, 0.4901], ["Si", 0.6667, 0.5, 0.4901], ["Si", 0.8333, 0.8333, 0.4901], ["Si", 0.6667, 1.0, 0.4901], ["Si", 0.8333, 0.3333, 0.4901], ["Si", 0.0, 0.6667, 0.4901], ["Si", 0.0, 0.1667, 0.4901], ["C", 0.1667, 0.6667, 0.4762], ["C", 0.3333, 0.0, 0.4762], ["C", 0.1667, 0.1667, 0.4762], ["C", 0.3333, 0.5, 0.4762], ["C", 0.5, 0.8333, 0.4762], ["C", 0.5, 0.3333, 0.4762], ["C", 0.6667, 0.6667, 0.4762], ["C", 0.8333, 0.0, 0.4762], ["C", 0.6667, 0.1667, 0.4762], ["C", 0.8333, 0.5, 0.4762], ["C", 0.0, 0.8333, 0.4762], ["C", 0.0, 0.3333, 0.4762], ["Si", 0.1667, 0.6667, 0.4349], ["Si", 0.3333, 0.0, 0.4349], ["Si", 0.1667, 0.1667, 0.4349], ["Si", 0.3333, 0.5, 0.4349], ["Si", 0.5, 0.8333, 0.4349], ["Si", 0.5, 0.3333, 0.4349], ["Si", 0.6667, 0.6667, 0.4349], ["Si", 0.8333, 0.0, 0.4349], ["Si", 0.6667, 0.1667, 0.4349], ["Si", 0.8333, 0.5, 0.4349], ["Si", 0.0, 0.8333, 0.4349], ["Si", 0.0, 0.3333, 0.4349], ["C", 1.0, 0.5, 0.4212], ["C", 0.1667, 0.8333, 0.4212], ["C", 0.0, 0.0, 0.4212], ["C", 0.1667, 0.3333, 0.4212], ["C", 0.3333, 0.6667, 0.4212], ["C", 0.3333, 0.1667, 0.4212], ["C", 0.5, 0.5, 0.4212], ["C", 0.6667, 0.8333, 0.4212], ["C", 0.5, 1.0, 0.4212], ["C", 0.6667, 0.3333, 0.4212], ["C", 0.8333, 0.6667, 0.4212], ["C", 0.8333, 0.1667, 0.4212], ["Si", 1.0, 0.5, 0.3797], ["Si", 0.1667, 0.8333, 0.3797], ["Si", 0.0, 0.0, 0.3797], ["Si", 0.1667, 0.3333, 0.3797], ["Si", 0.3333, 0.6667, 0.3797], ["Si", 0.3333, 0.1667, 0.3797], ["Si", 0.5, 0.5, 0.3797], ["Si", 0.6667, 0.8333, 0.3797], ["Si", 0.5, 1.0, 0.3797], ["Si", 0.6667, 0.3333, 0.3797], ["Si", 0.8333, 0.6667, 0.3797], ["Si", 0.8333, 0.1667, 0.3797], ["C", 0.1667, 0.6667, 0.3659], ["C", 0.3333, 0.0, 0.3659], ["C", 0.1667, 0.1667, 0.3659], ["C", 0.3333, 0.5, 0.3659], ["C", 0.5, 0.8333, 0.3659], ["C", 0.5, 0.3333, 0.3659], ["C", 0.6667, 0.6667, 0.3659], ["C", 0.8333, 0.0, 0.3659], ["C", 0.6667, 0.1667, 0.3659], ["C", 0.8333, 0.5, 0.3659], ["C", 0.0, 0.8333, 0.3659], ["C", 0.0, 0.3333, 0.3659], ["H", 0.1667, 0.6667, 0.3425], ["H", 0.3333, 0.0, 0.3425], ["H", 0.1667, 0.1667, 0.3425], ["H", 0.3333, 0.5, 0.3425], ["H", 0.5, 0.8333, 0.3425], ["H", 0.5, 0.3333, 0.3425], ["H", 0.6667, 0.6667, 0.3425], ["H", 0.8333, 0.0, 0.3425], ["H", 0.6667, 0.1667, 0.3425], ["H", 0.8333, 0.5, 0.3425], ["H", 0.0, 0.8333, 0.3425], ["H", 0.0, 0.3333, 0.3425], ["Si", 0.0066, 0.4987, 0.9989], ["Si", 0.1618, 0.8288, 0.0002], ["Si", 0.997, 0.9984, 0.9998], ["Si", 0.1681, 0.3343, 0.9989], ["Si", 0.3352, 0.6712, 0.9996], ["Si", 0.3325, 0.1643, 0.0086], ["Si", 0.498, 0.501, 0.0002], ["Si", 0.666, 0.8314, 0.0003], ["Si", 0.5047, 0.999, 0.999], ["Si", 0.6674, 0.3307, 0.9977], ["Si", 0.8306, 0.6678, 0.9984], ["Si", 0.8337, 0.1631, 0.9988], ["C", 0.1674, 0.667, 0.0141], ["C", 0.3339, 0.9971, 0.0131], ["C", 0.1657, 0.1661, 0.0137], ["C", 0.3323, 0.5009, 0.0133], ["C", 0.5012, 0.834, 0.0142], ["C", 0.5007, 0.3329, 0.0133], ["C", 0.6654, 0.6645, 0.0139], ["C", 0.8329, 0.9982, 0.014], ["C", 0.668, 0.1667, 0.0128], ["C", 0.835, 0.4999, 0.0114], ["C", 0.998, 0.8327, 0.0134], ["C", 0.0005, 0.3302, 0.0132], ["Si", 0.1663, 0.6662, 0.055], ["Si", 0.3336, 0.9987, 0.0558], ["Si", 0.1656, 0.1667, 0.0559], ["Si", 0.3328, 0.5009, 0.0548], ["Si", 0.5006, 0.8335, 0.055], ["Si", 0.5009, 0.3339, 0.0558], ["Si", 0.6665, 0.6666, 0.055], ["Si", 0.8328, 0.9993, 0.055], ["Si", 0.6677, 0.1667, 0.0544], ["Si", 0.8341, 0.4999, 0.0539], ["Si", 0.9984, 0.8322, 0.0548], ["Si", 1.0, 0.333, 0.0546], ["C", 0.1667, 0.5, 0.0688], ["C", 0.3333, 0.8333, 0.0688], ["C", 0.1667, 1.0, 0.0688], ["C", 0.3333, 0.3333, 0.0688], ["C", 0.5, 0.6667, 0.0688], ["C", 0.5, 0.1667, 0.0688], ["C", 0.6667, 0.5, 0.0688], ["C", 0.8333, 0.8333, 0.0688], ["C", 0.6667, 1.0, 0.0688], ["C", 0.8333, 0.3333, 0.0688], ["C", 0.0, 0.6667, 0.0688], ["C", 0.0, 0.1667, 0.0688], ["Si", 0.1667, 0.5, 0.1103], ["Si", 0.3333, 0.8333, 0.1103], ["Si", 0.1667, 1.0, 0.1103], ["Si", 0.3333, 0.3333, 0.1103], ["Si", 0.5, 0.6667, 0.1103], ["Si", 0.5, 0.1667, 0.1103], ["Si", 0.6667, 0.5, 0.1103], ["Si", 0.8333, 0.8333, 0.1103], ["Si", 0.6667, 1.0, 0.1103], ["Si", 0.8333, 0.3333, 0.1103], ["Si", 0.0, 0.6667, 0.1103], ["Si", 0.0, 0.1667, 0.1103], ["C", 0.1667, 0.6667, 0.1241], ["C", 0.3333, 0.0, 0.1241], ["C", 0.1667, 0.1667, 0.1241], ["C", 0.3333, 0.5, 0.1241], ["C", 0.5, 0.8333, 0.1241], ["C", 0.5, 0.3333, 0.1241], ["C", 0.6667, 0.6667, 0.1241], ["C", 0.8333, 0.0, 0.1241], ["C", 0.6667, 0.1667, 0.1241], ["C", 0.8333, 0.5, 0.1241], ["C", 0.0, 0.8333, 0.1241], ["C", 0.0, 0.3333, 0.1241], ["Si", 0.1667, 0.6667, 0.1655], ["Si", 0.3333, 0.0, 0.1655], ["Si", 0.1667, 0.1667, 0.1655], ["Si", 0.3333, 0.5, 0.1655], ["Si", 0.5, 0.8333, 0.1655], ["Si", 0.5, 0.3333, 0.1655], ["Si", 0.6667, 0.6667, 0.1655], ["Si", 0.8333, 0.0, 0.1655], ["Si", 0.6667, 0.1667, 0.1655], ["Si", 0.8333, 0.5, 0.1655], ["Si", 0.0, 0.8333, 0.1655], ["Si", 0.0, 0.3333, 0.1655], ["C", 1.0, 0.5, 0.1792], ["C", 0.1667, 0.8333, 0.1792], ["C", 0.0, 0.0, 0.1792], ["C", 0.1667, 0.3333, 0.1792], ["C", 0.3333, 0.6667, 0.1792], ["C", 0.3333, 0.1667, 0.1792], ["C", 0.5, 0.5, 0.1792], ["C", 0.6667, 0.8333, 0.1792], ["C", 0.5, 1.0, 0.1792], ["C", 0.6667, 0.3333, 0.1792], ["C", 0.8333, 0.6667, 0.1792], ["C", 0.8333, 0.1667, 0.1792], ["Si", 1.0, 0.5, 0.2206], ["Si", 0.1667, 0.8333, 0.2206], ["Si", 0.0, 0.0, 0.2206], ["Si", 0.1667, 0.3333, 0.2206], ["Si", 0.3333, 0.6667, 0.2206], ["Si", 0.3333, 0.1667, 0.2206], ["Si", 0.5, 0.5, 0.2206], ["Si", 0.6667, 0.8333, 0.2206], ["Si", 0.5, 1.0, 0.2206], ["Si", 0.6667, 0.3333, 0.2206], ["Si", 0.8333, 0.6667, 0.2206], ["Si", 0.8333, 0.1667, 0.2206], ["C", 0.1667, 0.6667, 0.2345], ["C", 0.3333, 0.0, 0.2345], ["C", 0.1667, 0.1667, 0.2345], ["C", 0.3333, 0.5, 0.2345], ["C", 0.5, 0.8333, 0.2345], ["C", 0.5, 0.3333, 0.2345], ["C", 0.6667, 0.6667, 0.2345], ["C", 0.8333, 0.0, 0.2345], ["C", 0.6667, 0.1667, 0.2345], ["C", 0.8333, 0.5, 0.2345], ["C", 0.0, 0.8333, 0.2345], ["C", 0.0, 0.3333, 0.2345], ["H", 0.1667, 0.6667, 0.2579], ["H", 0.3333, 0.0, 0.2579], ["H", 0.1667, 0.1667, 0.2579], ["H", 0.3333, 0.5, 0.2579], ["H", 0.5, 0.8333, 0.2579], ["H", 0.5, 0.3333, 0.2579], ["H", 0.6667, 0.6667, 0.2579], ["H", 0.8333, 0.0, 0.2579], ["H", 0.6667, 0.1667, 0.2579], ["H", 0.8333, 0.5, 0.2579], ["H", 0.0, 0.8333, 0.2579], ["H", 0.0, 0.3333, 0.2579], ["O", 0.8265, 0.1003, 0.9075], ["La", 0.447, 0.2931, 0.9321], ["O", 0.8392, 0.9186, 0.778], ["La", 0.6458, 0.3968, 0.8582], ["O", 0.4376, 0.4088, 0.7466], ["O", 0.4956, 0.4937, 0.9646], ["O", 0.0029, 0.3491, 0.686], ["La", 0.6297, 0.2193, 0.7823], ["O", 0.496, 0.8255, 0.6936], ["O", 0.8376, 0.0408, 0.6905], ["Sc", 0.0002, 0.1854, 0.6633], ["O", 0.2179, 0.1842, 0.7846], ["O", 0.7108, 0.0542, 0.8114], ["O", 0.3353, 0.6825, 0.964], ["O", 0.6438, 0.7934, 0.9088], ["O", 0.6953, 0.3437, 0.7374], ["O", 0.0711, 0.3529, 0.9083], ["Sc", 0.2354, 0.0417, 0.8812], ["O", 0.4932, 0.5019, 0.6373], ["Sc", 0.4816, 0.9801, 0.7186], ["La", 0.0979, 0.9207, 0.669], ["La", 0.0524, 0.6672, 0.8607], ["O", 0.0, 0.0152, 0.6361], ["O", 0.8332, 0.6066, 0.8394], ["O", 0.333, 0.1684, 0.6372], ["Sc", 0.37, 0.6445, 0.8132], ["O", 0.8828, 0.4478, 0.8841], ["Sc", 0.9967, 0.6918, 0.7328], ["Sc", 0.5124, 0.6674, 0.6658], ["O", 0.1058, 0.0927, 0.9065], ["La", 0.164, 0.587, 0.6738], ["La", 0.8708, 0.5184, 0.9306], ["O", 0.8267, 0.1537, 0.6361], ["O", 0.0446, 0.8958, 0.7227], ["O", 0.1746, 0.9127, 0.8472], ["Sc", 0.0007, 0.172, 0.9338], ["La", 0.3818, 0.6027, 0.7373], ["O", 0.6603, 0.3312, 0.637], ["O", 0.5878, 0.3995, 0.8036], ["O", 0.3927, 0.2477, 0.8803], ["O", 0.4074, 0.8066, 0.782], ["O", 0.6547, 0.8326, 0.6374], ["Sc", 0.6153, 0.4689, 0.7218], ["O", 0.661, 0.0096, 0.7454], ["O", 0.9227, 0.3236, 0.7749], ["O", 0.6532, 0.3287, 0.9623], ["Sc", 0.8296, 0.5139, 0.6554], ["O", 0.9884, 0.5006, 0.6354], ["O", 0.2884, 0.0109, 0.9216], ["Sc", 0.3301, 0.8536, 0.9356], ["Sc", 0.3309, 0.3396, 0.6646], ["O", 0.3726, 0.4674, 0.8321], ["La", 0.8429, 0.2535, 0.7219], ["O", 0.503, 0.991, 0.9635], ["O", 0.5544, 0.6695, 0.7852], ["O", 0.483, 0.3206, 0.69], ["Sc", 0.6364, 0.6528, 0.9359], ["Sc", 0.3893, 0.3864, 0.7915], ["Sc", 0.664, 0.999, 0.6629], ["O", 0.6421, 0.4849, 0.912], ["La", 0.2568, 0.9049, 0.7968], ["O", 0.1737, 0.8184, 0.6363], ["Sc", 0.0689, 0.9104, 0.9343], ["O", 0.9512, 0.6178, 0.69], ["O", 0.6286, 0.131, 0.691], ["O", 0.0062, 0.0126, 0.9641], ["O", 0.1598, 0.8308, 0.9646], ["Sc", 0.8843, 0.2584, 0.8782], ["Sc", 0.4522, 0.7319, 0.89], ["O", 0.3355, 0.0108, 0.6936], ["O", 0.6847, 0.2011, 0.8632], ["O", 0.014, 0.248, 0.8471], ["O", 0.1468, 0.604, 0.7345], ["La", 0.2774, 0.15, 0.7307], ["O", 0.8245, 0.6789, 0.9623], ["O", 0.4081, 0.0554, 0.7544], ["O", 0.25, 0.4806, 0.7796], ["O", 0.3328, 0.5078, 0.6881], ["O", 0.9995, 0.7525, 0.9071], ["O", 0.8325, 0.1485, 0.9634], ["O", 0.024, 0.6926, 0.7776], ["Sc", 0.2171, 0.5134, 0.9349], ["O", 0.4632, 0.0752, 0.8203], ["O", 0.2427, 0.6776, 0.9074], ["O", 0.7922, 0.642, 0.7429], ["La", 0.9838, 0.1638, 0.7993], ["O", 0.6625, 0.8246, 0.9648], ["Sc", 0.0878, 0.534, 0.7783], ["Sc", 0.4898, 0.1629, 0.6646], ["La", 0.2382, 0.3502, 0.8716], ["O", 0.4956, 0.9256, 0.9063], ["O", 0.0289, 0.4986, 0.9636], ["La", 0.7791, 0.6621, 0.794], ["O", 0.1695, 0.3335, 0.6362], ["O", 0.1727, 0.3281, 0.963], ["O", 0.3831, 0.5216, 0.9099], ["O", 0.3443, 0.6638, 0.6368], ["O", 0.1726, 0.6284, 0.8194], ["O", 0.512, 0.016, 0.6366], ["O", 0.8395, 0.6785, 0.6362], ["La", 0.8009, 0.8628, 0.7248], ["Sc", 0.5702, 0.0121, 0.8443], ["O", 0.4703, 0.7878, 0.8478], ["Sc", 0.6641, 0.9727, 0.9333], ["Sc", 0.6316, 0.8938, 0.7824], ["O", 0.1631, 0.1725, 0.6868], ["O", 0.6228, 0.6513, 0.7016]]}, "definitions": "The barrier for holes is the channel's valence edge less the insulator's, and that for electrons is the insulator's conduction edge less the channel's. By our own rule, the glass's valence edge passes over one filled level for every 20 anions, which in oxides usually puts it 0.2 to 0.7 eV under the highest, and with nitrogen can put it further. Its conduction edge passes over up to as many empty levels that are spread over fewer than ten atoms.", "run_times": ["r²SCAN and HSE06 on the channel's crystal (8 atoms): 8 s on 16 vCPUs (Intel Xeon).", "melt, quench and vibrations of the glass with PET-MAD, 6 runs (100 atoms): 1,692 to 2,012 s each on 4 vCPUs (AMD EPYC).", "r²SCAN relaxation of the glass in the DFT code, 6 runs (100 atoms): 200 to 399 s each on 16 vCPUs (AMD EPYC, Intel Xeon).", "levels of the glass in the DFT code, once with HSE06 and twice with dielectric-dependent PBE0, 6 runs (100 atoms): 235 to 506 s each on 16 vCPUs (AMD EPYC, Intel Xeon).", "melt and quench of the insulator on the channel with PET-MAD, 10 runs (275 atoms): 928 to 2,354 s each on 16 vCPUs (AMD EPYC, Intel Xeon).", "r²SCAN relaxation of the stack in the DFT code, 10 runs (371 atoms): 235 to 701 s each on 16 vCPUs (AMD EPYC, Intel Xeon)."]}